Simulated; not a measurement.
{"formula": "Ba2Mn2Bi2O", "space_group": "P6_3/mmc", "property": "electronic permittivity and Born charges", "method": {"name": "HSE06 perturbation theory, with the ions held, on the structure from r²SCAN+rVV10, in its magnetic order and averaged over that order's domains", "program": "dft", "known_error": "In our tests of HSE06 on 15 magnetic insulators, beside four in which it gave no value or didn't finish, the electronic permittivity was typically 6% from the measured one, and no crystal's mean error was much over 10%, except in two compounds of Eu, whose values were 20 and 51% too high."}, "notes": ["The structure's stability wasn't tested in HSE06.", "The values leave out spin–orbit coupling.", "The remaining notes are on the crystal's structure and ground state.", "Without spin–orbit coupling, the gap in r²SCAN+rVV10 of a compound of Pb, Bi or Po can be far wider than the real one, as it is in PbTe and Bi₂Te₃.", "With spin–orbit coupling a gap in r²SCAN+rVV10 is usually too narrow, so it needn't be nearer the real one than the gap without.", "r²SCAN+rVV10 can choose the wrong magnetic order, or give one to a crystal that really has none."], "caution": "Some of these results are doubtful; see the notes after them.", "values": {"electronic_permittivity": null, "refractive_index": null, "principal_refractive_indices": null, "birefringence": null, "reflectance_below_the_gap": null, "electronic_polarisability_Å3_per_formula_unit": null, "electronic_permittivity_tensor": null, "born_charges_e": null}, "structure": {"cell": {"a": 4.787, "c": 19.991}, "sites": [["Ba", "2a", 0, 0, 0], ["Ba", "2b", 0, 0, 0.25], ["Mn", "4f", "1/3", "2/3", 0.1522], ["Bi", "4f", "1/3", "2/3", 0.6137], ["O", "2c", "1/3", "2/3", 0.25]], "relaxed_in": "r²SCAN+rVV10", "starting_structure": "a measured one from the Crystallography Open Database"}, "ground_state": {"method": "r²SCAN+rVV10", "program": "dft", "energy_above_hull_meV_per_atom": 0, "magnetic_order": "antiferromagnetic"}, "notes_on_the_results": {"notes": ["The numbers that follow are only as calculated, and are too unsure to count as results. The response to a field didn't converge with the k-points of our usual mesh, and a run on a finer one gave no result.", "Electronic permittivity ε∞, with the ions held: 10.16 in the plane of a and b and 7.61 along c, with a mean of 9.31. Well below the gap and above the vibrations, the mean gives a refractive index of 3.051, and the birefringence is 0.430, with the lower index for a field along c.", "Born charges in e, as means over directions: Ba1 +2.44 (principal values +2.30, +2.30 and +2.72), Ba2 +2.82, Mn +1.85, Bi −2.82 (principal values −3.27, −3.27 and −1.92), O −3.32 (principal values −4.99, −2.49 and −2.49).", "Where the gap without exact exchange is narrow or closed, as it is here, HSE06's electronic permittivity can be far off.", "The remaining notes are on the crystal's structure and ground state.", "In its magnetic order, a distortion strains the crystal by up to 0.4% and shifts atoms by up to 0.02 Å, which is averaged out in the structure that is given.", "The ground state's band edges weren't searched for again with spin–orbit coupling, so its gap with that may be too wide."]}, "run_times": {"this_property": ["HSE06 single point (28 atoms, 12 k-points, spin-polarised): 72 s on 16 vCPUs (AMD EPYC).", "HSE06 DFPT permittivity and Born charges with their ground state (28 atoms, 12 k-points, spin-polarised): 2.2 h on 32 vCPUs (AMD EPYC).", "PBEsol+U single point (28 atoms, 18 k-points, spin-polarised): 37 s on 4 vCPUs (AMD EPYC).", "PBEsol+U single point (28 atoms, 48 k-points, spin-polarised): 20 s on 16 vCPUs (AMD EPYC).", "PBEsol+U single point with band energies, 2 runs (28 atoms, 48 k-points, spin-polarised): 39 s (bands at 15 k-points) and 69 s (bands at 57 k-points) on 16 vCPUs (AMD EPYC).", "HSE06 DFPT permittivity and Born charges with their ground state, unfinished (28 atoms, 64 k-points, spin-polarised): 15 h on 32 vCPUs (AMD EPYC).", "Together these used 544 vCPU-hours."]}}